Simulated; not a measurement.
{"formula": "HfMn6Sn6", "space_group": "P6/mmm", "property": "vacancy", "of": {"defect": "Mn vacancy", "charge": 0}, "method": {"name": "r²SCAN supercell, relaxed in a fixed cell", "program": "dft", "known_error": "In 25 pure metals the vacancy's energy was 0.3 eV from the measured one on average and up to 1.1 eV off; no alloy or metallic compound was checked, and of magnetic compounds only two oxides, whose O vacancies were 0.3 and 0.9 eV too high."}, "notes": ["It is in an antiferromagnetic supercell of 78 atoms that repeats every 9.6 Å.", "In the compound the chemical potential of Mn is at most its element's, and wherever it is lower, the vacancy costs less by as much.", "The values leave out spin–orbit coupling.", "The remaining notes are on the crystal's structure and ground state.", "r²SCAN can give a metal moments that are too large, or that the real one lacks, and can choose the wrong order.", "r²SCAN's large moments on Mn made several metals' volumes over 5% too large in our tests."], "values": {"formation_energy_with_its_atom_put_in_its_element_eV": 0.51, "the_same_with_no_atom_moved_eV": 0.66, "element_as": "antiferromagnetic δ-Mn (space group Im-3m, lower in r²SCAN than its usual form)", "change_of_net_moment_muB": 3.3}, "structure": {"cell": {"a": 5.544, "c": 9.123}, "sites": [["Hf", "1a", 0, 0, 0], ["Mn", "6i", 0.5, 0, 0.2449], ["Sn", "2c", "1/3", "2/3", 0], ["Sn", "2d", "1/3", "2/3", 0.5], ["Sn", "2e", 0, 0, 0.3279]], "relaxed_in": "r²SCAN", "starting_structure": "a calculated one from the Materials Project"}, "ground_state": {"method": "r²SCAN", "program": "dft", "energy_above_hull_meV_per_atom": 13, "magnetic_order": "antiferromagnetic"}, "notes_on_the_results": {"notes": ["Relaxing moves the nearest atoms: 6 Sn by between 0.09 Å inwards and 0.04 Å outwards; 4 Mn by 0.06 Å inwards.", "A learned potential (PET-OMat) gave DFT its first guess, and found no other low minimum by pushing the atoms around this vacancy."]}, "run_times": {"this_property": ["The learned potential PET-OMat, relaxations of a supercell with a vacancy (77 atoms, 1 defect position): 42 s on 16 vCPUs (AMD EPYC).", "r²SCAN relaxation in a fixed cell, 2 runs (18 k-points, spin-polarised, 4 steps): 2.2 min (77 atoms) and 5.3 min (78 atoms) on 16 vCPUs.", "r²SCAN single point, 3 runs (spin-polarised): from 51 s (26 atoms, 432 k-points) to 11 min (77 atoms, 144 k-points) on 16 vCPUs, summing to 15 min.", "r²SCAN single point (26 atoms, 54 k-points, spin-polarised): 57 s on 4 vCPUs (Intel Xeon).", "Together these used 6.3 vCPU-hours.", "Its runs, timed or not, include those on the perfect crystal, but not any shared ones behind its element's energy."]}}